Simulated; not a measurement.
{"formula": "Rb2BeSiSe4", "space_group": "Fddd", "property": "electric field gradients and quadrupole couplings", "method": {"name": "r²SCAN+rVV10", "program": "dft", "known_error": "In our tests on 74 crystals, 83 quadrupole couplings of various elements lay typically 10% from the measured ones, and within 25% four times in five, though small ones can be far off."}, "notes": ["The gradients are for atoms at rest. Vzz is the tensor's principal value of largest size. A coupling is the size of eQVzz/h, for the isotope's tabulated quadrupole moment Q (Stone, IAEA, INDC(NDS)-0833, 2021).", "The remaining notes are on the crystal's structure and ground state.", "The gap in r²SCAN+rVV10 is typically 20 to 30% too narrow, by our tests."], "structure": {"origin_choice": 2, "cell": {"a": 5.703, "b": 13.408, "c": 24.153}, "sites": [["Rb", "16g", 0.125, 0.125, 0.3048], ["Be", "8a", 0.125, 0.125, 0.125], ["Si", "8b", 0.125, 0.125, 0.625], ["Se", "32h", 0.1245, 0.2826, 0.4267]], "relaxed_in": "r²SCAN+rVV10", "starting_structure": "a calculated one from the Alexandria database"}, "values": {"sites": {"Rb": {"Vzz_1e21_V_per_m2": 3.3, "asymmetry": 0.01, "Vzz_axis": "at 28° to its shortest bond (to Se)", "isotope": "87Rb", "quadrupole_coupling_size_MHz": 10.7, "highest_NQR_line_MHz": 5.33}, "Be": {"Vzz_1e21_V_per_m2": 0.049, "asymmetry": 0.6, "isotope": "9Be", "quadrupole_coupling_size_MHz": 0.063, "highest_NQR_line_MHz": 0.033}, "Si": {"Vzz_1e21_V_per_m2": -0.155, "asymmetry": 0.66}, "Se": {"Vzz_1e21_V_per_m2": 23.6, "asymmetry": 0.55}}}, "ground_state": {"method": "r²SCAN+rVV10", "program": "dft", "energy_above_hull_meV_per_atom": 12, "magnetic_order": "none"}, "notes_on_the_results": {"notes": ["Among the atoms of Rb, Vzz lies along 2 different directions."]}, "run_times": {"this_property": ["r²SCAN+rVV10 single point with electric field gradients (16 atoms, 80 k-points): 59 s on 4 vCPUs (Intel Xeon)."]}}